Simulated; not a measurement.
{"formula": "Sc9Al3N2", "space_group": "P-3m1", "property": "surface energy and work function", "of": {"face": "(1 0 -1 1)", "terminations": ["Sc3Al3, with Sc6N2 at 2.21 Å beneath it as cut", "Sc6N2, with Sc3Al3 at 2.21 Å beneath it as cut"]}, "method": {"name": "r²SCAN on a slab", "program": "dft", "known_error": "In our r²SCAN tests on four faces of Fe and Ni, work functions were 0.25 to 1.0 eV too low, and Fe's mean surface energy matched measurement; other magnets' are untested."}, "notes": ["The slab was started in the crystal's magnetic order, and no other was tried at the face.", "The surface stress is rough: in our test on one face of a metal, it went from 0.8 to 1.9 N/m with the mesh and the thickness.", "The slab's two sides differ, so its energy and stress are their means, and any pair of numbers is in the order of the terminations.", "The slab is bare and stoichiometric. A learned potential (PET-OMat) chose its cut and starting positions, from which r²SCAN relaxed it, with its middle held. A reconstruction may have been missed, and no other thickness was tried."], "caution": "The crystal's structure or ground state is in some doubt; see the notes after the results.", "structure": {"cell": {"a": 6.252, "c": 7.669}, "sites": [["Sc", "3e", 0.5, 0, 0], ["Sc", "6i", 0.1693, 0.8307, 0.3297], ["Al", "1a", 0, 0, 0], ["Al", "2d", "1/3", "2/3", 0.6642], ["N", "2d", "1/3", "2/3", 0.1638]], "relaxed_in": "r²SCAN", "starting_structure": "a calculated one from the Alexandria database", "slab": {"atoms": 42, "thickness_A": 13.3, "surface_cell": {"a": 6.25, "b": 9.89, "gamma": 71.6}}}, "values": {"mean_surface_energy_J_per_m2": 1.4, "work_function_eV": [3.29, 3.45], "mean_tensile_surface_stress_averaged_over_directions_N_per_m": 1.6, "outer_atoms_move_out_from_slab_middle_A": [{"Sc": {"least": -0.02, "greatest": 0.09}, "Al": -0.2}, {"Sc": -0.01, "N": -0.03}]}, "ground_state": {"method": "r²SCAN", "program": "dft", "energy_above_hull_meV_per_atom": 35, "magnetic_order": "ferromagnetic", "kind_of_order_is_decided_in_this_method": false}, "notes_on_the_results": {"notes": ["The cut breaks 20.4 Sc–Al (3.12 to 3.14 Å), 20.4 Sc–Sc (3.08 to 3.19 Å) and 3.4 Sc–N (2.19 to 2.20 Å) bonds per nm², for the two new faces together.", "The remaining notes are on the crystal's structure and ground state.", "The magnetic order is undecided, since the lowest states are too close to rank with confidence. DFT often gives a metal weak moments that the real one lacks, so this one's may not be real."]}, "run_times": {"this_property": ["The learned potential PET-OMat, first guess at the structure, which DFT may not use (14 atoms): 9 s on 4 vCPUs (Intel Xeon).", "The learned potential PET-OMat, screening and relaxations of candidate slabs, 3 runs (at most 96 atoms): from 40 s (1 face) to 2.9 min (13 faces) on 16 vCPUs, summing to 5.0 min.", "r²SCAN relaxation in a fixed cell (28 atoms, 36 k-points, spin-polarised, cell with vacuum, 4 steps): 66 s on 4 vCPUs (AMD EPYC 9R45).", "r²SCAN relaxation in a fixed cell, 3 runs (spin-polarised, cell with vacuum, 5 steps): from 2.5 min (28 atoms, 30 k-points) to 2.6 min (42 atoms, 36 k-points) on 16 vCPUs, summing to 7.6 min.", "r²SCAN single point, 2 runs (spin-polarised): 73 s (14 atoms, 9×9×9 k-mesh) and 1.9 min (28 atoms, 81 k-points, cell with vacuum) on 4 vCPUs.", "r²SCAN single point, 6 runs (spin-polarised): from 2.5 min (28 atoms, 432 k-points) to 6.2 min (56 atoms, 36 k-points, cell with vacuum) on 16 vCPUs, summing to 25 min.", "Together these used 10 vCPU-hours.", "These runs were for 4 cuts of its faces together."]}}